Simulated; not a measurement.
{"formula": "Li16Ta2ON8", "space_group": "R-3", "property": "large polarons", "method": {"name": "r²SCAN, by Fröhlich's model and Feynman's solution of it, from the band masses, the Born charges and the vibrations at Γ", "program": "dft", "known_error": "In our tests on six simple semiconductors and halides, the electrons' coupling lay within 20% of the value that follows from measurements in five (listed by Devreese, arXiv:cond-mat/0004497) and was half of it in CuCl (whose measured phonon we took from memory), and holes, edges of d or f bands and compounds of Pb, Bi or Po weren't tested."}, "notes": ["Spin–orbit coupling is left out. Where an edge is made of the levels of Ta, other than s levels, it can change that carrier's mass severalfold, and the other values change with the mass.", "Masses are in electron masses, at the polar phonons' energy from each band edge, and α is the Fröhlich coupling. The model leaves out short-range forces, which can trap a carrier whatever its α.", "Here k is in the reciprocal vectors of the cell that is given.", "The remaining notes are on the crystal's structure and ground state.", "The gap in r²SCAN is typically 20 to 30% too narrow, by our tests."], "structure": {"cell": {"a": 5.939, "c": 25.298}, "sites": [["Li", "6c", 0, 0, 0.0775], ["Li", "6c", 0, 0, 0.4174], ["Li", "18f", 0.0076, 0.3676, 0.3097], ["Li", "18f", 0.0239, 0.3898, 0.8085], ["Ta", "6c", 0, 0, 0.2494], ["O", "3a", 0, 0, 0], ["N", "6c", 0, 0, 0.3265], ["N", "18f", 0.0011, 0.3119, 0.2246]], "relaxed_in": "r²SCAN", "starting_structure": "a calculated one from the Materials Project"}, "values": {"electron_frohlich_coupling": 1.6, "electron_polaron_binding_meV": 124, "electron_polaron_mass_m_e": 1.2, "hole_frohlich_coupling": 4.05, "hole_polaron_binding_meV": 327, "hole_polaron_mass_m_e": null, "mean_longitudinal_polar_phonon_meV": 76}, "ground_state": {"method": "r²SCAN", "program": "dft", "energy_above_hull_meV_per_atom": 0, "magnetic_order": "none"}, "notes_on_the_results": {"notes": ["ε∞ is 4.29 and ε₀ is 9.45, and 1/ε∞ − 1/ε₀, as a mean over directions, is 0.127. The longitudinal polar modes that screen most lie between 46 and 101 meV.", "Electrons, at the zone-boundary point k = (0, 0.5, 1): the conductivity mass is 0.85, and α uses ⟨√m⟩² = 0.85. Summed over the polar modes, α is 1.60, and with a mean phonon of 76 meV the length √(ħ/2mω) is 7.7 Å. The polaron is bound by 124 meV, and its mass is 1.2.", "Holes, at a point near k = (0.51, −0.25, 1.35): the conductivity mass is 5.3, and α uses ⟨√m⟩² = 5.4. Summed over the polar modes, α is 4.05, and with a mean phonon of 76 meV the length √(ħ/2mω) is 3.0 Å. The polaron is bound by 327 meV, and its mass is 15. With the band's anisotropy, the coupling adds to the polaron's mass, to first order, as α = 4.47 would in a round band. By direction and band, the masses run from about 3.3 to 13 or more, so one mass stands for them only roughly. So heavy a carrier, with so short a length, may really be a small polaron, which this model doesn't describe. The band is no ellipsoid, and by a rough estimate its warping could change the polaron's mass by over a fifth. So the polaron's mass counts as no value.", "Each band within 0.12 eV of an edge is calculated out to 0.4 Å⁻¹ from it, and interpolated smoothly between the calculated directions. The conductivity mass is from the carriers' mean squared speed in those bands, by Boltzmann's weights. Their kT is set to two fifths of the phonons' energy, so that a parabolic band's current would be carried at that energy.", "For the coupling and the range of masses, a band is taken as a parabola in each direction, which understates α and the polaron's mass where it flattens further out. Where it doesn't reach the phonons' energy, the parabola is fitted where it comes nearest to that, and is rough. In the coupling, a split-off band counts by its Boltzmann factor at 300 K, or is left out if it's over 0.04 eV away and flat in some direction. A polaron's mass is the conductivity mass times the factor that Feynman's whole solution gives for the ellipsoid that best fits its band."]}, "run_times": {"this_property": ["r²SCAN DFPT Γ-point phonons, permittivity and Born charges with their ground state (27 atoms, 49 k-points, further k-points of its own for the field's response): 29 s on 16 vCPUs (AMD EPYC).", "r²SCAN single point with band energies, 2 runs (27 atoms, 49 k-points): 19 s (bands at 189 k-points) and 21 s (bands at 393 k-points) on 16 vCPUs (AMD EPYC).", "r²SCAN single point with band energies (27 atoms, 49 k-points, bands at 1 k-point): 7 s on 4 vCPUs (AMD EPYC).", "r²SCAN single point with band energies (27 atoms, 49 k-points, bands at 393 k-points): 47 s on 16 vCPUs (Intel Xeon).", "Together these used 31 vCPU-minutes."]}}